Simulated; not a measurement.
{"formula": "Pt2AuGa2", "space_group": "P4/mbm", "property": "electric field gradients and quadrupole couplings", "method": {"name": "r²SCAN", "program": "dft", "known_error": "These runs use's own PAW data, which differ from the ground state's."}, "notes": ["The gradients are for atoms at rest. Vzz is the tensor's principal value of largest size. A coupling is the size of eQVzz/h, for the isotope's tabulated quadrupole moment Q (Stone, IAEA, INDC(NDS)-0833, 2021).", "Spin–orbit coupling is left out, which can move the gradients at and beside Pt and Au. In our tests it moved some heavy elements' by next to nothing, and Bi's in Bi₂Se₃ by over half.", "We haven't compared a gradient at Pt with measurement, so the known error doesn't cover it."], "caution": "Some of these results are doubtful; see the notes after them.", "structure": {"cell": {"a": 7.445, "c": 2.835}, "sites": [["Pt", "4g", 0.1437, 0.6437, 0], ["Au", "2a", 0, 0, 0], ["Ga", "4h", 0.3454, 0.8454, 0.5]], "relaxed_in": "r²SCAN", "starting_structure": "a calculated one from the Alexandria database"}, "values": {"sites": {"Pt": {"Vzz_1e21_V_per_m2": -8.76, "asymmetry": 0.26}, "Au": {"Vzz_1e21_V_per_m2": 8.98, "asymmetry": 0.0, "Vzz_axis": "along c (towards a neighbouring Au)", "isotope": "197Au", "quadrupole_coupling_size_MHz": 119, "highest_NQR_line_MHz": 59.4}, "Ga": {"Vzz_1e21_V_per_m2": -7.24, "asymmetry": 0.7, "isotope": "69Ga", "quadrupole_coupling_size_MHz": 29.9, "highest_NQR_line_MHz": 16.1}}}, "ground_state": {"method": "r²SCAN", "program": "dft", "energy_above_hull_meV_per_atom": 69, "magnetic_order": "none"}, "notes_on_the_results": {"notes": ["By Löwdin's projections in the DFT code, Au's d orbitals hold 9.70 electrons, and dxy + dx²−y² − (dxz + dyz)/2 − dz² is −0.03, with z along the axis of Vzz. These counts move charge from anions to cations, so they compare only between sites with like neighbours, and to about 0.03 electron. A positive imbalance makes Vzz more positive, but uneven p orbitals, which aren't counted, often outweigh it.", "The gradient at Pt is what is left of large parts that cancel.", "The gradient at Au is less sure than the known error says. Those of linear gold(I) were 11 to 38% too small, and those of square-planar gold(III) up to 1.9 mm/s off, most of all where the measured one is near zero.", "At Pt and Ga, a coarser mesh of k-points may change the gradient by up to a quarter, or by 0.04 × 10²¹ V/m² where it is small."]}, "run_times": {"this_property": ["r²SCAN single point with electric field gradients (10 atoms, 2,432 k-points): 47 s on 4 vCPUs (Intel Xeon).", "r²SCAN single point with electric field gradients on a coarser k-mesh as a check (10 atoms, 1,176 k-points): 60 s on 4 vCPUs (Intel Xeon).", "r²SCAN single point (10 atoms, 550 k-points): 33 s on 4 vCPUs (Intel Xeon).", "Together these used 9.3 vCPU-minutes."]}}